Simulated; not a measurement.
{"formula": "La4As2O4S5", "space_group": "P1", "property": "Seebeck coefficient against doping and temperature", "of": {"carriers": "holes"}, "method": {"name": "Boltzmann equation at a constant relaxation time, on HSE06's bands with spin–orbit coupling, as our own script fitted them to its levels and r²SCAN's", "program": "The DFT code and BoltzTraP2 26.3.1", "known_error": "In our only tests with gaps over 1 eV in r²SCAN, on three oxides and TiCoSb, whose gaps reach 2.2 eV, it fell short of all 14 measured coefficients, typically by a third. Our checks add no k-points between the lines that a note describes, so a value can occasionally be off by several times what they show, above all where many bands cross near an edge, as in a supercell."}, "notes": ["Each mass is that of one parabolic band with as many holes and the same conductivity or Seebeck coefficient.", "While one sign of carrier conducts, the coefficient depends on how the relaxation time changes with energy, and not on its length. The second set of values has scattering in proportion to the density of states, which in doped crystals missed measurements by more, nearly always falling short, and sometimes had the wrong sign.", "The highest power factor is sought among the dopings of 10¹⁷ to 10²¹ per cm³ that give the coefficient the carriers' own sign, and leave the Fermi level within 0.5 eV of the gap.", "Doping only moves the Fermi level in the static crystal's bands, which is crude at 10²¹ per cm³. Phonon drag and polarons are left out, and whether the crystal can be so doped or so heated isn't calculated.", "The remaining notes are on the crystal's structure and ground state.", "The gap in r²SCAN is typically 20 to 30% too narrow, by our tests."], "caution": "Some of these results are doubtful; see the notes after them.", "values": {"net_doping_per_cm3": [1e+18, 1e+19, 1e+20, 1e+21], "seebeck_coefficient_microvolt_per_K": {"300 K": [665, 466, 268, 70], "600 K": [709, 510, 311, 105], "900 K": [729, 530, 331, 124]}, "seebeck_coefficient_with_scattering_by_density_of_states_microvolt_per_K": {"300 K": [670, 472, 278, 104], "600 K": [737, 538, 340, 134], "900 K": [751, 552, 353, 139]}, "seebeck_coefficient_by_axis_microvolt_per_K": {"best conducting": {"300 K": [674, 476, 277, 78], "600 K": [717, 519, 319, 111], "900 K": [734, 536, 336, 126]}, "second": {"300 K": [627, 428, 226, -9], "600 K": [651, 452, 251, 31], "900 K": [679, 481, 282, 92]}, "third": {"300 K": [623, 424, 224, 2], "600 K": [656, 457, 257, 47], "900 K": [691, 493, 294, 109]}}, "conductivity_over_relaxation_time_1e18_per_ohm_m_s": {"300 K": [0.0085, 0.085, 0.84, 7.6], "600 K": [0.0078, 0.078, 0.77, 7.2], "900 K": [0.0073, 0.073, 0.72, 6.8]}, "conductivity_over_relaxation_time_by_axis_1e18_per_ohm_m_s": {"best conducting": {"300 K": [0.02, 0.2, 2.1, 20], "600 K": [0.02, 0.2, 2.0, 20], "900 K": [0.02, 0.2, 2.0, 19]}, "second": {"300 K": [0.0034, 0.034, 0.32, 1.5], "600 K": [0.0021, 0.021, 0.2, 1.1], "900 K": [0.0015, 0.015, 0.14, 0.93]}, "third": {"300 K": [0.0015, 0.015, 0.15, 0.71], "600 K": [0.00096, 0.0096, 0.091, 0.53], "900 K": [0.00072, 0.0072, 0.069, 0.48]}}, "fermi_level_below_the_valence_band_top_eV": {"300 K": [-0.14, -0.08, -0.02, 0.08], "600 K": [-0.33, -0.21, -0.08, 0.08], "900 K": [-0.52, -0.34, -0.16, 0.07]}, "conductivity_mass_in_electron_masses": {"300 K": [3.3, 3.3, 3.4, 3.7], "600 K": [3.6, 3.6, 3.6, 3.9], "900 K": [3.9, 3.9, 3.9, 4.2]}, "seebeck_mass_in_electron_masses": {"300 K": [3.8, 3.8, 3.6, 2.4], "600 K": [2.6, 2.6, 2.6, 1.9], "900 K": [2.1, 2.1, 2.0, 1.6]}, "highest_power_factor_over_relaxation_time_1e10_W_per_m_K2_s": {"300 K": 7.4, "600 K": 11, "900 K": 13}, "doping_at_that_power_factor_per_cm3": {"300 K": 3e+20, "600 K": 4e+20, "900 K": 5e+20}, "seebeck_coefficient_at_that_power_factor_microvolt_per_K": {"300 K": 178, "600 K": 186, "900 K": 188}, "gap_of_these_bands_eV": 2.61}, "structure": {"cell": {"a": 4.19, "b": 8.306, "c": 9.572, "alpha": 100.17, "beta": 104.66, "gamma": 92.24}, "sites": [["La", "1a", 0, 0, 0], ["La", "1a", 0.0089, 0.4961, 0.9889], ["La", "1a", 0.3453, 0.1878, 0.7309], ["La", "1a", 0.3503, 0.6951, 0.7333], ["As", "1a", 0.6344, 0.9479, 0.3474], ["As", "1a", 0.9014, 0.3907, 0.369], ["O", "1a", 0.4285, 0.4695, 0.8575], ["O", "1a", 0.4327, 0.9724, 0.8719], ["O", "1a", 0.926, 0.2172, 0.8624], ["O", "1a", 0.9342, 0.7253, 0.8667], ["S", "1a", 0.086, 0.1383, 0.3808], ["S", "1a", 0.5248, 0.2996, 0.1539], ["S", "1a", 0.7236, 0.7532, 0.1745], ["S", "1a", 0.7192, 0.423, 0.5729], ["S", "1a", 0.781, 0.8895, 0.5735]], "relaxed_in": "r²SCAN", "starting_structure": "a calculated one from the Materials Project"}, "ground_state": {"method": "r²SCAN", "program": "dft", "energy_above_hull_meV_per_atom": 47, "magnetic_order": "none"}, "notes_on_the_results": {"notes": ["The bands are r²SCAN's, corrected by a fit to HSE06's own levels at 40 k-points. Near the edges the fit misses a point that is left out of it by about 4 meV, on average.", "The bands have a gap of 2.61 eV, against a gap of 2.03 eV in r²SCAN with spin–orbit coupling. HSE06 places f bands only roughly, so these results would be unreliable if the narrow f bands of La lay near a band edge, which this calculation doesn't tell.", "Within 0.3 eV of their top, the valence bands have maxima at the zone-boundary point k = (−0.5, 0.5, 0.5) (one valley). Here k is in the reciprocal axes of the conventional cell. Valleys with a barrier of under 15 meV between them count as one. Where two bands cross, the interpolation can make the crossing look like a valley.", "The sums count the calculated bands' states within 1.2 eV of the band edges, with BoltzTraP2's limit on the Fermi function's argument (fd._FD_XMAX) set to 60. For the second set, our script finds the mean squared velocity at each energy in bins of 0.005 meV, on up to eight randomly shifted k-meshes.", "BoltzTraP2 interpolated the bands from 836 k-points that symmetry leaves distinct, and misses further points near the edges by about 1 meV. The crystal's lattice planes lie up to 9.1 Å apart, so each k-point near a band edge was put on a line of 16 across the zone, at right angles to those planes. As a check, the sums were repeated with lines of half as many, and with a Fourier series that is smoother from one line to the next, each time with other random shifts. That changes the given tables of Seebeck coefficients and conductivities by 1% or less, with a coefficient's size taken as at least 86 μV/K and at most 500.", "The values without an axis are for grains of all orientations side by side. In so low a symmetry the axes are the conductivity's principal ones, which are found anew at each doping and temperature. It can conduct under 5% as well along the second and along the third as it does at best, so the coefficient there is of little use.", "The remaining notes are on the crystal's structure and ground state.", "The crystal's relaxation moved far from the starting structure."]}, "run_times": {"this_property": ["r²SCAN+SOC single point with band energies, 6 runs (15 atoms, 30 k-points): from 24 s (bands at 10 k-points) to 76 s (bands at 95 k-points) on 16 vCPUs (AMD EPYC), summing to 5.4 min.", "Gaussian-process model of a hybrid's correction to the bands, 3 runs: 2 to 3 s each on 4 vCPUs, summing to 7 s.", "HSE06+SOC single point with band energies, 2 runs (15 atoms, 16 k-points, light settings): 3.7 min (bands at 12 k-points) and 5.7 min (bands at 18 k-points) on 16 vCPUs (AMD EPYC).", "r²SCAN+SOC single point with band energies, 5 runs (15 atoms, 30 k-points): from 2.9 min to 5.2 min (both of those: bands at 104 k-points) on 16 vCPUs (Intel Xeon), summing to 18 min.", "BoltzTraP2, band interpolation and Boltzmann transport, 3 runs (15 atoms, 18 bands): from 20 s (420 irreducible k-points) to 23 s (836 irreducible k-points) on 4 vCPUs (AMD EPYC), summing to 65 s.", "BoltzTraP2, band interpolation and search for valleys (15 atoms, 18 bands, 324 irreducible k-points): 3 s on 4 vCPUs (AMD EPYC).", "Together these used 8.9 vCPU-hours."]}}